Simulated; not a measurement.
{"subject": "A step of wet etching: the Si–As bond of SiF₃–AsH₂, attacked in water by H₂O₂, as an oxidant, with 3 further water molecules", "context": "The cluster is a free molecule that stands for one site of arsenic-doped silicon, with no lattice to hold it. The etchant is met in peroxide baths. Clusters and etchants are crossed systematically, so this needn't be a workable etch, and one step's rate isn't a film's etch rate.", "cluster_smiles": "F[Si:1](F)(F)[AsH2:2]", "etchant_smiles": "[OH:3][OH:4]", "numbered_atoms": "1 is the centre, 2 leaves it, and 3 or an atom like it attacks, and parts from 4. Protons on N, O, S and halogens are free to move, so the names are of the starting forms.", "total_charge": 0, "method": {"search": "A learned potential (OrbMol-v2), with a correction for the solvent that we fitted to DFT, searched at random for the complexes, intermediates and saddles, with protons passing directly or by way of the other molecules. It kept only paths on which the named etchant breaks the named bond, though a water may bind the centre too, and which leave the cluster's other bonds whole. So an attack by another of the molecules, on another bond or on a capping group may be faster. Most of that search ran on a quicker network that we taught to copy the potential, which then refined the lowest. All structures are closed shells, so no path by way of radicals, or of the solid's own electrons and holes, was searched.", "structures_and_vibrations": "B3LYP-D4 in PySCF, in a C-PCM continuum of water with SMD's radii (but at least 2 Å for metals), then converged the lowest candidates, followed each saddle downhill to both its ends by relaxations in short steps, and gave the vibrations, by differences of its forces. Its basis is def2-SVP on H to F, and def2-TZVP on heavier atoms without the main groups' f functions, with diffuse functions on N, chalcogens and halogens. Every structure, vibration and energy here is from DFT or beyond. ", "energies": "Final energies are single points by PySCF, in the def2-TZVPD basis with density fitting, in SMD's continuum of water at 25 °C, with SMD18's radii for Br and I and at least 2 Å for each metal. Elements past Kr have def2's scalar-relativistic core potentials, and there is no other relativity, no spin–orbit coupling and no counterpoise correction. The second continuum is C-PCM, with 1.2 times the van der Waals radii (1.32 Å for H, and at least 2.4 Å for metals) and no surface tensions. The values in a vacuum are on the same structures. There most ions with two or more negative charges don't bind their last electrons, which only the basis holds in. CCSD(T) is a composite estimate of its basis limit in a vacuum, with ωB97M-V's solvation energy added: Hartree–Fock in quadruple zeta, MP2's correlation extrapolated from triple and quadruple zeta (both by PySCF), and Psi4's DLPNO-CCSD(T) less its local MP2 in triple zeta, with its normal cut-offs, but for a tight one on pairs and looser ones on triples. The bases are jun-cc-pV(n+d)Z for H, B to F and Al to Cl, cc-pwCVnZ for the d block, and aug-cc-pwCVnZ less its highest diffuse shell for the heavier p block, with core potentials from Cu on. The d block's outer cores and the heavier p block's d shells are correlated, and other cores are frozen. On 14 small reactions of ours, the local approximation was 0.014 eV (0.6% of their mean size) from canonical CCSD(T) on average, and at most 0.04 eV (3%), and bound every complex a little too weakly.", "charges_and_bond_orders": "Charges, Wiberg's bond orders (both in intrinsic atomic orbitals) and frontier levels are ωB97M-V's in SMD. Atoms are numbered by their lines in that point's own structure, and angles are in degrees.", "free_energies": "A free energy adds to each method's energy the zero-point and thermal terms of a rigid rotor and harmonic oscillator, with Grimme's free-rotor entropy for soft modes, at 1 mol/L. Each state is the lowest arrangement that was found for it, with no symmetry number or entropy of conformers, so values are for one bond. Changes of conformer and of hydrogen bonds, the moves of protons away from an intermediate's centre or within the reactants' and products' complexes, and a metal's uptake of water are all taken to be fast.", "barriers_and_rates": "The barrier is the largest rise in free energy along the path, from the separate reactants, their complex, or any intermediate that is reached before that rise's top. B3LYP-D4, with estimated thermal terms, judges which minima off the path are so reached. But where such a minimum seemed deep enough to raise the barrier, and its way in lay within about 30 kJ/mol of that top, ωB97M-V at 25 °C settles it for all methods. Every method's barrier is along the path that is lowest by ωB97M-V, which needn't be its own lowest. Rates are Eyring's, with no tunnelling or recrossing. The continuum is that of pure water at 25 °C at every temperature, which is a rough stand-in for a hot or concentrated bath, and its own entropy is counted in the energy. Bringing molecules together costs a gas's entropy here, so a barrier from the separate reactants probably grows too fast with temperature, by roughly 15 kJ/mol in 100 K, and these rates give no reliable activation energy."}, "known_errors": "These calculations missed their check against measurements, in every method. On 31 measured rates of molecules in water, ωB97M-V's barriers are 13 kJ/mol (17%) off on average, which is over a hundredfold in rate. It orders 49 of 53 clearly different pairs of molecules' rates rightly, but its differences are about as far off as the measured ones are large. Against 19 etch rates of Si, Ge and their compounds, each taken as one site's barrier, it's 27 kJ/mol (30%) off, and orders only 16 of 21 clear pairs rightly, so it doesn't predict selectivities. Its 22 activation energies are 30 kJ/mol (51%) too low on average. No molecule tested an oxidation, fluoride's attack on Si, or any bond of Si or Ge but Si–O, and nothing tested HfO₂, ZrO₂, a low-k film or any III–V compound but AlN. In our oxidations by peroxides, ωB97M-V is on average 14 kJ/mol (about 12% of the barrier) above CCSD(T) at 100 highest saddles whose O–O is over 1.7 Å, by up to 49, but on average level with it at 292 shorter ones. So a barrier with a long O–O is probably too high, and its choice between two mechanisms with unlike O–O lengths is unreliable. The products' complex is the lowest oxidised form that was found, which may lie further steps beyond the last saddle. In our own tests, three new searches in place of the one, with an earlier and less thorough way of following them up, moved 102 barriers by 4 kJ/mol (6%) on average, 13 of them by over 10, and by at most 26. Converging and vibrating the structures again in a triple-zeta basis on every atom moved 21 smaller cases' barriers by 1.2 kJ/mol (1.4%) on average, and by at most 4. The forces leave out the grid's response. Adding it, on a finer grid, moved 34 structures' free energies by 0.3 kJ/mol on average (0.4% of a typical barrier), and by at most 3.", "separate_reactants": {"about": "The zero of every level is the cluster alone at 1 mol/L, and the etchant together with its waters at 1 mol/L, each in the continuum.", "cluster": {"centre": "Si2", "centre's_charge": 1.74, "centre's_neighbours": [{"atoms": "Si2–As5", "group": "AsH₂, which leaves", "length_ang": 2.336, "bond_order": 1.01, "charge": -0.01}, {"atoms": "Si2–F1", "group": "F", "length_ang": 1.605, "bond_order": 0.64, "charge": -0.58, "hydrogen_bonds_accepted": 0, "angle_from_the_leaving_atom": 117}, {"atoms": "Si2–F3", "group": "F", "length_ang": 1.605, "bond_order": 0.64, "charge": -0.58, "hydrogen_bonds_accepted": 0, "angle_from_the_leaving_atom": 112}, {"atoms": "Si2–F4", "group": "F", "length_ang": 1.605, "bond_order": 0.64, "charge": -0.58, "hydrogen_bonds_accepted": 0, "angle_from_the_leaving_atom": 112}], "highest_filled_eV": -10.052, "lowest_empty_eV": 0.821}, "etchant_with_its_waters": {"molecules": "H₂O₂ + 3 H₂O", "highest_filled_eV": -10.452}}, "mechanism": "oxidation in several steps", "lowest_path_found": [{"point": "the reactants' complex", "molecules": "AsSiH₂F₃ + H₂O₂ + 3 H₂O", "free_energy_at_25_C_kJ_per_mol": {"ωB97M-V": 33.2, "PBE0-D3(BJ)": 36.7, "r²SCAN-D4": 31.2, "LC-ωPBE-D3(BJ)": 36.2, "ωB97M-V in C-PCM": 35.0}, "energy_without_thermal_terms_by_ωB97M-V_kJ_per_mol": -21.3, "centre": "Si2", "centre's_charge": 1.71, "centre's_neighbours": [{"atoms": "Si2–As5", "group": "AsH₂, which leaves", "length_ang": 2.342, "bond_order": 1.0, "charge": -0.02}, {"atoms": "Si2–F1", "group": "F", "length_ang": 1.605, "bond_order": 0.64, "charge": -0.57, "hydrogen_bonds_accepted": 0, "angle_from_the_leaving_atom": 120}, {"atoms": "Si2–F3", "group": "F", "length_ang": 1.605, "bond_order": 0.63, "charge": -0.58, "hydrogen_bonds_accepted": 0, "angle_from_the_leaving_atom": 116}, {"atoms": "Si2–F4", "group": "F", "length_ang": 1.617, "bond_order": 0.62, "charge": -0.59, "hydrogen_bonds_accepted": 0, "angle_from_the_leaving_atom": 109}]}, {"point": "saddle 1", "what": "Between the two ends of its descents, Si2–O7 forms and H14 moves from O7 to O9.", "unstable_mode_per_cm": "211i", "that_mode_mostly_changes": ["O9–H14", "O7–H14"], "free_energy_at_25_C_kJ_per_mol": {"ωB97M-V": 41.3, "PBE0-D3(BJ)": 38.1, "r²SCAN-D4": 26.7, "LC-ωPBE-D3(BJ)": 38.5, "ωB97M-V in C-PCM": 47.3}, "energy_without_thermal_terms_by_ωB97M-V_kJ_per_mol": -12.6, "centre": "Si2", "centre's_charge": 1.69, "centre's_neighbours": [{"atoms": "Si2–As5", "group": "AsH₂, which leaves", "length_ang": 2.371, "bond_order": 0.94, "charge": -0.08}, {"atoms": "Si2–F1", "group": "F", "length_ang": 1.663, "bond_order": 0.55, "charge": -0.62, "hydrogen_bonds_accepted": 0, "angle_from_the_leaving_atom": 94}, {"atoms": "Si2–F3", "group": "F", "length_ang": 1.624, "bond_order": 0.61, "charge": -0.59, "hydrogen_bonds_accepted": 0, "angle_from_the_leaving_atom": 127}, {"atoms": "Si2–F4", "group": "F", "length_ang": 1.633, "bond_order": 0.6, "charge": -0.59, "hydrogen_bonds_accepted": 0, "angle_from_the_leaving_atom": 122}, {"atoms": "Si2–O7", "group": "OH(O)", "length_ang": 1.992, "bond_order": 0.35, "charge": -0.4, "hydrogen_bonds_accepted": 1, "angle_from_the_leaving_atom": 87}], "other_changing_bonds": [{"atoms": "O7–H14", "length_ang": 1.135, "bond_order": 0.5}, {"atoms": "O9–H14", "length_ang": 1.298, "bond_order": 0.34}]}, {"point": "intermediate 1", "what": "an adduct", "molecules": "AsSiH₃O₂F₃⁻ + H₃O⁺ + 2 H₂O", "free_energy_at_25_C_kJ_per_mol": {"ωB97M-V": 35.1, "PBE0-D3(BJ)": 31.9, "r²SCAN-D4": 19.7, "LC-ωPBE-D3(BJ)": 33.3, "ωB97M-V in C-PCM": 42.9}, "energy_without_thermal_terms_by_ωB97M-V_kJ_per_mol": -23.2, "centre": "Si2", "centre's_charge": 1.71, "centre's_neighbours": [{"atoms": "Si2–As5", "group": "AsH₂, which leaves", "length_ang": 2.393, "bond_order": 0.88, "charge": -0.14}, {"atoms": "Si2–F1", "group": "F", "length_ang": 1.691, "bond_order": 0.52, "charge": -0.64, "hydrogen_bonds_accepted": 0, "angle_from_the_leaving_atom": 90}, {"atoms": "Si2–F3", "group": "F", "length_ang": 1.654, "bond_order": 0.57, "charge": -0.59, "hydrogen_bonds_accepted": 1, "angle_from_the_leaving_atom": 120}, {"atoms": "Si2–F4", "group": "F", "length_ang": 1.639, "bond_order": 0.6, "charge": -0.6, "hydrogen_bonds_accepted": 0, "angle_from_the_leaving_atom": 130}, {"atoms": "Si2–O6", "group": "O(O)", "length_ang": 1.801, "bond_order": 0.51, "charge": -0.53, "hydrogen_bonds_accepted": 1, "angle_from_the_leaving_atom": 87}], "imaginary_modes_counted_as_real_per_cm": ["90i"]}, {"point": "saddle 2", "what": "Between the two ends of its descents, As5–O6 forms, Si2–As5 breaks, O6–O7 breaks and H16 moves from O8 to O7.", "unstable_mode_per_cm": "364i", "that_mode_mostly_changes": ["O6–O7", "As5–O6"], "free_energy_at_25_C_kJ_per_mol": {"ωB97M-V": 72.9, "PBE0-D3(BJ)": 56.0, "r²SCAN-D4": 19.3, "LC-ωPBE-D3(BJ)": 85.0, "ωB97M-V in C-PCM": 75.8}, "energy_without_thermal_terms_by_ωB97M-V_kJ_per_mol": 15.0, "centre": "Si2", "centre's_charge": 1.79, "centre's_neighbours": [{"atoms": "Si2–As5", "group": "AsH₂, which leaves", "length_ang": 2.495, "bond_order": 0.68, "charge": -0.17}, {"atoms": "Si2–F1", "group": "F", "length_ang": 1.648, "bond_order": 0.56, "charge": -0.59, "hydrogen_bonds_accepted": 1, "angle_from_the_leaving_atom": 91}, {"atoms": "Si2–F3", "group": "F", "length_ang": 1.638, "bond_order": 0.58, "charge": -0.6, "hydrogen_bonds_accepted": 0, "angle_from_the_leaving_atom": 90}, {"atoms": "Si2–F4", "group": "F", "length_ang": 1.671, "bond_order": 0.54, "charge": -0.6, "hydrogen_bonds_accepted": 1, "angle_from_the_leaving_atom": 176}, {"atoms": "Si2–O6", "group": "O(O)", "length_ang": 1.676, "bond_order": 0.7, "charge": -0.57, "hydrogen_bonds_accepted": 0, "angle_from_the_leaving_atom": 81}], "other_changing_bonds": [{"atoms": "As5–O6", "length_ang": 2.771, "bond_order": 0.14}, {"atoms": "O6–O7", "length_ang": 1.618, "bond_order": 0.83}, {"atoms": "O7–H16", "length_ang": 1.551, "bond_order": 0.17}, {"atoms": "O8–H16", "length_ang": 1.027, "bond_order": 0.66}]}, {"point": "the products' complex", "molecules": "SiH₂O₂F₃⁻ + AsH₄O⁺ + 2 H₂O", "free_energy_at_25_C_kJ_per_mol": {"ωB97M-V": -379.4, "PBE0-D3(BJ)": -363.7, "r²SCAN-D4": -378.6, "LC-ωPBE-D3(BJ)": -377.7, "ωB97M-V in C-PCM": -364.2}, "energy_without_thermal_terms_by_ωB97M-V_kJ_per_mol": -448.0, "centre": "Si2", "centre's_charge": 2.01, "centre's_neighbours": [{"atoms": "Si2–As5", "group": "AsH₂(O), which leaves", "length_ang": 4.533, "bond_order": 0, "charge": 0.62}, {"atoms": "Si2–F1", "group": "F", "length_ang": 1.688, "bond_order": 0.51, "charge": -0.65, "hydrogen_bonds_accepted": 0}, {"atoms": "Si2–F3", "group": "F", "length_ang": 1.713, "bond_order": 0.5, "charge": -0.66, "hydrogen_bonds_accepted": 0}, {"atoms": "Si2–F4", "group": "F", "length_ang": 1.641, "bond_order": 0.59, "charge": -0.61, "hydrogen_bonds_accepted": 0}, {"atoms": "Si2–O8", "group": "OH", "length_ang": 1.677, "bond_order": 0.68, "charge": -0.88, "hydrogen_bonds_accepted": 1}, {"atoms": "Si2–O10", "group": "OH", "length_ang": 1.679, "bond_order": 0.68, "charge": -0.88, "hydrogen_bonds_accepted": 1}]}], "barrier": {"at_25_C_kJ_per_mol": {"ωB97M-V": 72.9, "PBE0-D3(BJ)": 56.0, "r²SCAN-D4": 31.2, "LC-ωPBE-D3(BJ)": 85.0, "ωB97M-V in C-PCM": 75.8}, "range_over_the_methods_kJ_per_mol": 53.8, "that_range_as_percent_of_ωB97M-V's_barrier": 74, "by_ωB97M-V_it_runs": "from the separate reactants to saddle 2", "its_parts_by_ωB97M-V_kJ_per_mol": {"energy_in_a_vacuum": -13.1, "the_continuum": 28.1, "zero_point_energy": 2.8, "thermal_enthalpy": -2.0, "minus_T_times_entropy": 57.1}, "the_same_rise_by_the_structures'_B3LYP-D4_kJ_per_mol": 51.8}, "rates": [{"celsius": 25, "barrier_by_ωB97M-V_kJ_per_mol": 72.9, "log10_of_the_rate_per_second_with_1_mol_per_L_of_etchant": {"ωB97M-V": 0.0, "PBE0-D3(BJ)": 3.0, "r²SCAN-D4": 7.3, "LC-ωPBE-D3(BJ)": -2.1, "ωB97M-V in C-PCM": -0.5}, "log10_of_the_dilute_rate_constant_from_the_separate_reactants_by_ωB97M-V_L_per_mol_s": 0.0}, {"celsius": 80, "barrier_by_ωB97M-V_kJ_per_mol": 83.8, "log10_of_the_rate_per_second_with_1_mol_per_L_of_etchant": {"ωB97M-V": 0.5, "PBE0-D3(BJ)": 3.0, "r²SCAN-D4": 6.9, "LC-ωPBE-D3(BJ)": -1.3, "ωB97M-V in C-PCM": 0.0}}], "other_minima": [{"point": "intermediate 2", "what": "an adduct", "molecules": "AsSiH₄OF₃ + H₂O₂ + 2 H₂O", "free_energy_at_25_C_kJ_per_mol": {"ωB97M-V": 29.5, "PBE0-D3(BJ)": 28.0, "r²SCAN-D4": 20.7, "LC-ωPBE-D3(BJ)": 23.7, "ωB97M-V in C-PCM": 29.3}, "energy_without_thermal_terms_by_ωB97M-V_kJ_per_mol": -26.5, "centre": "Si2", "centre's_charge": 1.72, "centre's_neighbours": [{"atoms": "Si2–As5", "group": "AsH₂, which leaves", "length_ang": 2.371, "bond_order": 0.92, "charge": -0.14}, {"atoms": "Si2–F1", "group": "F", "length_ang": 1.691, "bond_order": 0.51, "charge": -0.65, "hydrogen_bonds_accepted": 0, "angle_from_the_leaving_atom": 93}, {"atoms": "Si2–F3", "group": "F", "length_ang": 1.728, "bond_order": 0.46, "charge": -0.62, "hydrogen_bonds_accepted": 1, "angle_from_the_leaving_atom": 92}, {"atoms": "Si2–F4", "group": "F", "length_ang": 1.638, "bond_order": 0.6, "charge": -0.6, "hydrogen_bonds_accepted": 0, "angle_from_the_leaving_atom": 126}, {"atoms": "Si2–O9", "group": "OH₂", "length_ang": 1.732, "bond_order": 0.57, "charge": -0.73, "hydrogen_bonds_accepted": 0, "angle_from_the_leaving_atom": 121}]}], "net_reaction": {"about": "That bond's reaction with the neutral reagent, between separate molecules in the continuum with no explicit water, each at 1 mol/L but for water, which is pure. The path's own products may differ from these, as by taking up water. Against eight measured equilibria, ωB97M-V's net reactions are 28 kJ/mol (109%) too favourable for the four in which HF replaces a borate's OH, and 6 (47%) off on average for the rest.", "smiles": "F[Si](F)(F)[AsH2] + OO >> F[Si](F)(F)O[AsH2] + O", "free_energy_at_25_C_kJ_per_mol": {"ωB97M-V": -390.3, "PBE0-D3(BJ)": -371.1, "r²SCAN-D4": -379.8, "LC-ωPBE-D3(BJ)": -383.4, "CCSD(T)": -398.0, "ωB97M-V in C-PCM": -385.3}, "energy_without_thermal_terms_by_ωB97M-V_kJ_per_mol": -406.4}, "other_saddles_or_held_points": {"about": "These are the structures' own B3LYP-D4 energies, with no thermal terms, above the reactants' complex. None is on the paths above.", "list": [{"between": ["the reactants' complex", "an adduct"], "is_a_saddle": true, "energy_kJ_per_mol": 4.5, "changing_bonds_ang": ["Si–O 2.26"]}, {"between": ["the reactants' complex", "intermediate 2"], "is_a_saddle": false, "energy_kJ_per_mol": 11.4, "changing_bonds_ang": ["Si–O 3.37"]}, {"between": ["intermediate 2", "an adduct"], "is_a_saddle": true, "energy_kJ_per_mol": 17.0, "changing_bonds_ang": ["O–H 1.08", "O–H 1.18", "O–H 1.39", "O–H 1.23"]}]}, "starts_in_the_search": 7899, "series": ["SiF₃ bound to a dopant, in which what changes is the group that leaves", "SiF₃–AsH₂ with each etchant"], "structures_ang": {"the separate cluster": ["F -1.300 -0.620 1.153", "Si 0.124 0.010 0.760", "F 0.195 1.382 1.590", "F 1.194 -0.956 1.465", "As 0.564 0.317 -1.513", "H 0.035 -1.090 -1.782", "H -0.812 0.956 -1.673"], "the reactants' complex": ["F -0.791 2.169 1.972", "Si 0.459 2.003 0.978", "F 0.982 0.498 1.167", "F 1.614 2.842 1.737", "As 0.322 2.755 -1.235", "O -1.646 0.431 0.008", "O -1.760 -0.065 -1.340", "O 0.754 -0.803 -1.924", "O 1.136 -2.542 0.217", "O -1.289 -1.832 1.385", "H 0.713 4.160 -0.790", "H -1.168 3.024 -1.097", "H -1.582 -0.409 0.546", "H -0.817 -0.295 -1.579", "H 1.331 -0.028 -1.833", "H 0.988 -1.395 -1.172", "H 1.890 -2.351 0.799", "H 1.256 -3.468 -0.051", "H -1.945 -2.523 1.209", "H -0.447 -2.172 1.002"], "saddle 1": ["F 3.630 1.203 0.817", "Si 2.247 0.619 0.100", "F 2.790 -0.908 -0.007", "F 2.519 1.405 -1.304", "As 0.796 1.499 1.757", "O 0.782 -0.580 -2.136", "O 0.608 -0.064 -0.802", "O -3.012 -0.548 0.284", "O -1.463 1.203 -0.932", "O -0.853 -2.240 0.427", "H -0.183 0.337 1.737", "H 1.644 0.899 2.871", "H 1.162 0.183 -2.615", "H -0.335 0.564 -0.854", "H -3.700 -0.939 -0.277", "H -2.319 -1.249 0.380", "H -2.133 0.600 -0.480", "H -1.399 2.000 -0.379", "H -0.558 -2.407 1.335", "H -0.223 -1.579 0.077"], "intermediate 1": ["F 1.583 2.687 -1.410", "Si 0.297 1.932 -0.614", "F 1.202 1.795 0.763", "F -0.551 3.334 -0.584", "As 0.334 0.184 -2.247", "O -1.074 1.046 0.150", "O -1.513 1.611 1.425", "O -0.665 -1.344 0.983", "O -0.303 -3.069 -0.900", "O 1.567 -0.698 2.081", "H -1.153 -0.134 -2.248", "H 0.234 1.156 -3.415", "H -0.884 -0.434 0.564", "H -2.384 1.973 1.184", "H 0.223 -1.186 1.469", "H -0.507 -2.025 0.236", "H 0.288 -3.791 -0.631", "H 0.162 -2.619 -1.627", "H 1.542 -0.645 3.050", "H 1.602 0.227 1.772"], "saddle 2": ["F -1.664 -0.765 -0.663", "Si -1.113 -0.960 0.878", "F -1.867 -2.194 1.646", "F 0.113 -1.974 0.368", "As -2.841 0.629 1.723", "O -0.109 0.190 1.568", "O 1.494 0.012 1.437", "O 1.789 0.730 -1.013", "O -0.489 1.715 -1.723", "O 1.575 -1.638 -1.982", "H -2.364 0.807 3.158", "H -2.244 1.948 1.249", "H 2.394 -2.156 -2.021", "H 1.738 0.710 2.071", "H 1.786 -0.189 -1.472", "H 1.723 0.516 -0.011", "H -0.788 2.448 -1.161", "H 0.909 1.178 -1.283", "H 1.072 -1.998 -1.225", "H -1.115 0.991 -1.543"], "the products' complex": ["F 1.754 -0.467 1.365", "Si 0.760 -1.743 0.884", "F -0.247 -3.040 0.397", "F 1.674 -2.795 1.751", "As -2.316 0.769 -1.300", "O -0.739 1.673 1.811", "O -0.862 1.891 -0.725", "O -0.526 -0.999 1.662", "O 1.325 1.047 -1.687", "O 1.199 -1.453 -0.710", "H -2.157 1.241 -2.740", "H -1.428 -0.448 -1.527", "H -0.787 1.865 0.306", "H -0.625 0.686 1.859", "H 0.068 2.051 2.194", "H 0.765 -2.035 -1.352", "H -1.374 -1.458 1.576", "H 2.097 1.506 -1.320", "H 1.366 0.120 -1.329", "H 0.052 1.589 -1.116"], "intermediate 2": ["F -1.665 -1.977 -0.922", "Si -1.445 -0.440 -0.254", "F -1.074 1.147 0.321", "F -2.599 0.194 -1.229", "As -1.782 -1.235 1.954", "O 1.515 2.538 1.787", "O 0.425 1.874 2.448", "O 1.824 1.418 -0.724", "O 0.134 -0.426 -0.967", "O 1.245 -2.328 -2.256", "H -2.590 -0.032 2.416", "H -3.010 -2.063 1.604", "H 1.232 3.471 1.768", "H -0.142 1.587 1.693", "H 1.387 -3.113 -1.701", "H 2.724 1.061 -0.780", "H 0.828 0.348 -0.847", "H 0.703 -2.643 -2.998", "H 0.531 -1.222 -1.480", "H 1.760 1.841 0.167"]}, "run_times": ["search by a learned potential (OrbMol-v2) plus a model of solvation, 2 runs (13 to 20 atoms): 121 to 1,632 s each on 16 vCPUs (AMD EPYC, Intel Xeon).", "convergence of saddles, with the descents to their ends, by B3LYP-D4 in C-PCM water, in PySCF, 4 runs (20 atoms): 410 to 873 s each on 8 vCPUs (AMD EPYC, Intel Xeon).", "relaxation of the lowest candidates by B3LYP-D4 in C-PCM water, in PySCF, 6 runs (20 atoms): 110 to 547 s each on 8 vCPUs (AMD EPYC, Intel Xeon).", "vibrations by B3LYP-D4 in C-PCM water, in PySCF, 6 runs (20 atoms): 290 to 565 s each on 16 vCPUs (AMD EPYC, Intel Xeon).", "search by a learned potential (OrbMol-v2) plus a model of solvation, 4 runs (3 to 8 atoms): 10 to 167 s each on 4 vCPUs (AMD EPYC).", "relaxation of the lowest candidates by B3LYP-D4 in C-PCM water, in PySCF, 5 runs (3 to 13 atoms): 17 to 207 s each on 4 vCPUs (AMD EPYC, Intel Xeon).", "vibrations by B3LYP-D4 in C-PCM water, in PySCF, 5 runs (3 to 13 atoms): 7 to 184 s each on 4 vCPUs (AMD EPYC, Intel Xeon).", "def2-TZVPD single points in PySCF, in four functionals in SMD water, and in ωB97M-V also in C-PCM and a vacuum, 11 runs (3 to 20 atoms): 18 to 918 s each on 4 vCPUs (AMD EPYC, Intel Xeon)."]}